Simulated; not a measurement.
{"formula": "MnNb2S6", "space_group": "C2/m", "property": "orbital make-up of the electronic states", "method": {"name": "r²SCAN+rVV10, with Löwdin's projections of the states", "program": "our DFT code", "known_error": "In our tests on 61 crystals, our DFT code and VASP agreed within 0.05 eV on a centre and 1 point on a share nine times in ten, but another choice of orbitals often changes a share by 10 to 60% of itself, and typically moves a centre by 0.1 eV, or by 0.3 for an early metal's d and 0.7 for a metal's p."}, "notes": ["Our DFT code projects the states on free atoms' orbitals, made orthogonal by Löwdin's method, and our own script averages over energy, so counts and shares are approximate.", "A shell's centre is the mean energy of the middle 80% of its filled states, over all its element's atoms, and its marks are the means around their 10% and 90% points. Its count includes its share of the bonds, so a formally empty shell has one too.", "Energies are from the valence-band top, and states are counted down to −12 eV, or −17 for Nb 4d and S 3p. A shell may have gaps between its marks, so its centre is a mean and needn't be a level. Weight in a distant band can pull a mark far out, and the centre too.", "The shares of the highest filled and the lowest empty state are means over any states that are degenerate with them. Those within 0.3 eV can differ, since a flatter band nearby can outweigh that state.", "The rest of the states lies in shells that aren't named, such as most elements' outer s, or in no orbital, as between the atoms. Most metals' empty p shells aren't projected on, so their neighbours' counts and shares take in part of that weight.", "The remaining notes are on the crystal's structure and ground state.", "r²SCAN+rVV10 can choose the wrong magnetic order, or give one to a crystal that really has none."], "caution": "The crystal's structure or ground state is in some doubt; see the notes after the results.", "values": {"filled_shells": {"Mn 3d": {"electrons_per_atom": 5.4, "centre_eV": -3.15, "lower_mark_eV": -4.9, "upper_mark_eV": -1.4}, "Nb 4d": {"electrons_per_atom": 3.9, "centre_eV": null, "lower_mark_eV": null, "upper_mark_eV": -0.9}, "S 3p": {"electrons_per_atom": 4.4, "centre_eV": -3.18, "lower_mark_eV": -5.4, "upper_mark_eV": -1.1}}, "shares_within_0.3_eV_of_the_valence_band_top_percent": {"Nb 4d": 44, "S 3p": 24, "Mn 3d": 22, "the rest": 10}, "shares_within_0.3_eV_of_the_conduction_band_bottom_percent": {"Nb 4d": 43, "S 3p": 32, "Mn 3d": 19, "the rest": 6}, "shares_of_the_highest_filled_state_percent": {"Mn 3d": 47, "Nb 4d": 25, "S 3p": 18, "the rest": 10}, "shares_of_the_lowest_empty_state_percent": {"Nb 4d": 52, "S 3p": 25, "Mn 3d": 17, "the rest": 6}}, "structure": {"cell": {"a": 12.068, "b": 3.291, "c": 9.931, "beta": 117.37}, "sites": [["Mn", "2a", 0, 0, 0], ["Nb", "4i", 0.3208, 0, 0.7106], ["S", "4i", 0.0063, 0, 0.2331], ["S", "4i", 0.2121, 0, 0.1227], ["S", "4i", 0.3367, 0, 0.458]], "relaxed_in": "r²SCAN+rVV10", "starting_structure": "a calculated one from the Alexandria database"}, "ground_state": {"method": "r²SCAN+rVV10", "program": "our DFT code", "energy_above_hull_meV_per_atom": 77, "magnetic_order": "antiferromagnetic"}, "notes_on_the_results": {"notes": ["Part of Nb 4d lies far down, among the s bands, which pull its lower mark down to −10.1 eV, and can pull its centre too, which comes out at −3.68 eV, so neither is given as a value.", "The remaining notes are on the crystal's structure and ground state.", "Calculated moments can open a gap as narrow as this crystal's in one that is really a metal, as r²SCAN's do in TaSe₂, though a real gap may also be wider."]}, "run_times": {"this_property": ["Our DFT code, r²SCAN+rVV10 single point with density of states (18 atoms, 100 k-points, 630-point k-mesh for the density of states, spin-polarised): 1.8 min on 16 vCPUs (AMD EPYC)."]}}